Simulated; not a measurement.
{"formula": "Sr3Mg6Zn5", "space_group": "Pmmn", "property": "relaxed structure and formation energy", "method": {"name": "r²SCAN", "program": "dft", "known_error": "On alloys and other crystals with few anions or none in our tests, it missed measured formation enthalpies by 0.05 eV per atom and volumes by 1.5% on average. Its competing phases and elements may have used any of our builds. Put on one zero, their energies agreed within 0.13 meV per atom in nine of ten, but about one magnetic run in fifty ended in another state."}, "notes": ["A learned potential took the relaxation's first steps, and DFT finished it. No distortion of lower symmetry was looked for, except any that an order of spins or orbitals brings, so the crystal may be unstable against one.", "The hull is built from a list of measured and predicted phases of these elements, in the same method. Most of those were relaxed by a learned potential and then loosely by DFT, which in a few left the potential's cell as it was.", "The states at the Fermi level are averaged over about 0.1 eV.", "A label such as Sr1 counts that element's sites, in the structure's order.", "The formation energy is relative to fcc Sr (ferromagnetic in r²SCAN, unlike the real metal; the moments lower that metal by about 8 meV per Sr atom), hcp Mg and hcp Zn.", "Our list of phases has no other structure of this formula, so none was compared."], "structure": {"origin_choice": 2, "cell": {"a": 4.774, "b": 14.454, "c": 9.749}, "sites": [["Sr", "2a", 0.25, 0.25, 0.2256], ["Sr", "4e", 0.25, 0.5433, 0.2614], ["Mg", "2b", 0.25, 0.75, 0.0932], ["Mg", "2b", 0.25, 0.75, 0.4495], ["Mg", "4e", 0.25, 0.1114, 0.5253], ["Mg", "4e", 0.25, 0.5728, 0.9168], ["Zn", "2a", 0.25, 0.25, 0.7355], ["Zn", "4e", 0.25, 0.1298, 0.9328], ["Zn", "4e", 0.25, 0.5917, 0.62]], "relaxed_in": "r²SCAN", "before_relaxation": {"source": "a calculated one from the Alexandria database", "space_group": "Pmmn", "origin_choice": 2, "cell": {"a": 4.744, "b": 14.545, "c": 9.952}, "sites": [["Sr", "2a", 0.25, 0.25, 0.225], ["Sr", "4e", 0.25, 0.5442, 0.261], ["Mg", "2b", 0.25, 0.75, 0.0933], ["Mg", "2b", 0.25, 0.75, 0.4501], ["Mg", "4e", 0.25, 0.1106, 0.5232], ["Mg", "4e", 0.25, 0.5731, 0.9185], ["Zn", "2a", 0.25, 0.25, 0.7313], ["Zn", "4e", 0.25, 0.1309, 0.9323], ["Zn", "4e", 0.25, 0.5938, 0.6256]]}}, "values": {"formation_energy_eV_per_atom": -0.144, "energy_above_hull_meV_per_atom": 27, "cohesive_energy_eV_per_atom": 1.79, "band_gap_eV": 0.0, "states_at_fermi_level_per_eV_per_atom": 0.5, "unenhanced_sommerfeld_coefficient_mJ_per_K2_per_mol_of_atoms": 1.17, "density_g_per_cm3": 3.63, "volume_Å3_per_atom": 24.03, "magnetic_order": "none", "dimensions_of_bonding": 3, "is_polar": false, "nearest_neighbours_Å": {"Zn–Zn": 2.59, "Mg–Zn": 2.79, "Sr–Zn": 3.29}, "neighbours": {"Sr1": "6 Zn (2 at 3.34 and 4 at 3.63 Å) and 10 Mg at 3.54 to 3.97 Å", "Sr2": "5 Zn (4 at 3.29 and 1 at 3.57 Å) and 8 Mg at 3.32 to 3.51 Å", "Mg1": "6 Zn (2 at 2.91 and 4 at 2.96 Å), 3 Mg (2 at 3.09 and 1 at 3.47 Å) and 4 Sr (2 at 3.41 and 2 at 3.92 Å)", "Mg2": "4 Zn (2 at 2.83 and 2 at 2.99 Å), 5 Mg (4 at 3.13 and 1 at 3.47 Å) and 4 Sr (2 at 3.51 and 2 at 3.97 Å)", "Mg3": "4 Zn (2 at 2.79, 1 at 2.87 and 1 at 3.08 Å), 2 Mg at 3.13 Å and 4 Sr (2 at 3.32, 1 at 3.41 and 1 at 3.54 Å)", "Mg4": "4 Zn (1 at 2.91, 2 at 2.92 and 1 at 2.93 Å), 1 Mg at 3.09 Å and 5 Sr (1 at 3.39, 2 at 3.40 and 2 at 3.77 Å) [2 more Mg at 3.57 Å]", "Zn1": "2 Zn at 2.59 Å (84° apart) and 6 Mg (2 at 2.87, 2 at 2.91 and 2 at 2.99 Å)", "Zn2": "1 Zn at 2.59 Å, 5 Mg (2 at 2.92, 1 at 2.93 and 2 at 2.96 Å) and 3 Sr (2 at 3.29 and 1 at 3.34 Å)", "Zn3": "5 Mg at 2.79 to 3.08 Å and 5 Sr (2 at 3.29, 1 at 3.57 and 2 at 3.63 Å)"}, "lowest_mixture_of_other_formulas": [{"formula": "SrMg2Zn2", "space_group": "I4/mmm", "share_of_atoms": 0.714, "formation_energy_eV_per_atom": -0.178, "structure_is_from": "OQMD"}, {"formula": "SrMg2Zn", "space_group": "Cmcm", "share_of_atoms": 0.286, "formation_energy_eV_per_atom": -0.156, "structure_is_from": "Alexandria"}], "energy_above_that_mixture_meV_per_atom": 27}, "notes_on_the_results": {"notes": ["No lower state came from starting with parallel spins."]}, "run_times": {"relaxation_and_ground_state": ["The learned potential PET-MAD, first guess at the structure, which DFT may not use (28 atoms): 15 s on 4 vCPUs (AMD EPYC).", "r²SCAN single point (28 atoms, 16 k-points, spin-polarised): 1.9 min on 4 vCPUs (Intel Xeon).", "r²SCAN single point, 4 runs (28 atoms): from 6 s (48 k-points, light settings) to 50 s (48 k-points, spin-polarised, light settings) on 16 vCPUs, summing to 1.9 min.", "r²SCAN relaxation (28 atoms, 60 k-points, 6 steps): 43 s on 16 vCPUs (Intel Xeon).", "r²SCAN single point with band energies (28 atoms, 72 k-points, bands at 96 k-points): 64 s on 16 vCPUs (Intel Xeon).", "Together these used 68 vCPU-minutes."]}}